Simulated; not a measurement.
{"formula": "ZrTe5", "space_group": "Cm", "property": "Seebeck coefficient against doping and temperature", "of": {"carriers": "holes"}, "method": {"name": "Boltzmann equation at a constant relaxation time, on HSE06's bands with spin–orbit coupling, as our own script fitted them to its levels and r²SCAN's", "program": "The DFT code and BoltzTraP2 26.3.1", "known_error": "In our tests on 16 doped crystals with gaps under 1 eV in r²SCAN, it missed 66 measured coefficients by 20 μV/K in the median, and nine in ten by under 70."}, "notes": ["BoltzTraP2 interpolated the bands from 594 k-points that symmetry leaves distinct, and misses further points near the edges by about 8 meV.", "Each mass is that of one parabolic band with as many holes and the same conductivity or Seebeck coefficient. Those are of the holes alone, and count the undoped crystal's own among them.", "The values without an axis are for grains of all orientations side by side. In so low a symmetry the axes are the conductivity's principal ones, which are found anew at each doping and temperature.", "While one sign of carrier conducts, the coefficient depends on how the relaxation time changes with energy, and not on its length. The second set of values has scattering in proportion to the density of states, which in doped crystals missed measurements by more, nearly always falling short, and sometimes had the wrong sign.", "The highest power factor is sought among the dopings of 10¹⁷ to 10²¹ per cm³ that give the coefficient the carriers' own sign, and leave the Fermi level within 0.5 eV of the gap.", "Doping only moves the Fermi level in the static crystal's bands, which is crude at 10²¹ per cm³. Phonon drag and polarons are left out, and whether the crystal can be so doped or so heated isn't calculated.", "The remaining notes are on the crystal's structure and ground state.", "With spin–orbit coupling a gap in r²SCAN+rVV10 is usually too narrow, so it needn't be nearer the real one than the gap without."], "caution": "Some of these results are doubtful; see the notes after them.", "structure": {"cell": {"a": 13.897, "b": 3.998, "c": 8.904, "beta": 127.44}, "sites": [["Zr", "2a", 0, 0, 0], ["Te", "2a", 0.0572, 0, 0.7295], ["Te", "2a", 0.3664, 0, 0.681], ["Te", "2a", 0.5167, 0, 0.2618], ["Te", "2a", 0.6951, 0, 0.191], ["Te", "2a", 0.7523, 0, 0.9094]], "relaxed_in": "r²SCAN+rVV10", "starting_structure": "a calculated one from the Alexandria database"}, "values": {"net_doping_per_cm3": [1e+18, 1e+19, 1e+20, 1e+21], "seebeck_coefficient_microvolt_per_K": {"300 K": [418, 236, 87, 23], "600 K": [171, 310, 146, 42], "900 K": [45, 163, 187, 62]}, "seebeck_coefficient_with_scattering_by_density_of_states_microvolt_per_K": {"300 K": [290, 130, 60, -21], "600 K": [78, 225, 98, -30], "900 K": [60, 132, 125, -20]}, "seebeck_coefficient_by_axis_microvolt_per_K": {"best conducting": {"300 K": [400, 254, 89, 22], "600 K": [187, 319, 149, 38], "900 K": [57, 174, 189, 55]}, "second": {"300 K": [445, 222, 85, 21], "600 K": [166, 303, 143, 42], "900 K": [36, 155, 184, 65]}, "third": {"300 K": [368, 194, 70, 50], "600 K": [49, 274, 138, 86], "900 K": [-23, 106, 196, 112]}}, "conductivity_over_relaxation_time_1e18_per_ohm_m_s": {"300 K": [0.14, 1.3, 11, 58], "600 K": [0.32, 1.2, 10, 54], "900 K": [1.6, 1.9, 9.1, 50]}, "conductivity_over_relaxation_time_by_axis_1e18_per_ohm_m_s": {"best conducting": {"300 K": [0.21, 1.9, 18, 98], "600 K": [0.49, 1.8, 17, 90], "900 K": [2.5, 3.0, 15, 82]}, "second": {"300 K": [0.19, 1.9, 14, 68], "600 K": [0.43, 1.6, 13, 66], "900 K": [2.1, 2.5, 12, 62]}, "third": {"300 K": [0.023, 0.19, 1.1, 7.2], "600 K": [0.047, 0.14, 1.0, 7.4], "900 K": [0.22, 0.24, 0.95, 7.3]}}, "undoped_seebeck_coefficient_microvolt_per_K": {"300 K": 68, "600 K": 38, "900 K": 28}, "undoped_seebeck_coefficient_with_scattering_by_density_of_states_microvolt_per_K": {"300 K": -192, "600 K": -19, "900 K": 50}, "undoped_seebeck_coefficient_by_axis_microvolt_per_K": {"best conducting": {"300 K": 47, "600 K": 54, "900 K": 41}, "second": {"300 K": 147, "600 K": 33, "900 K": 20}, "third": {"300 K": -200, "600 K": -79, "900 K": -38}}, "undoped_conductivity_over_relaxation_time_1e18_per_ohm_m_s": {"300 K": 0.0043, "600 K": 0.29, "900 K": 1.6}, "undoped_conductivity_over_relaxation_time_by_axis_1e18_per_ohm_m_s": {"best conducting": {"300 K": 0.006, "600 K": 0.44, "900 K": 2.5}, "second": {"300 K": 0.0056, "600 K": 0.39, "900 K": 2.1}, "third": {"300 K": 0.0012, "600 K": 0.047, "900 K": 0.22}}, "undoped_carriers_of_each_sign_per_cm3": {"300 K": 1.6e+16, "600 K": 1.4e+18, "900 K": 9.5e+18}, "fermi_level_below_the_valence_band_top_eV": {"300 K": [-0.05, 0.02, 0.12, 0.43], "600 K": [-0.14, -0.05, 0.1, 0.41], "900 K": [-0.14, -0.11, 0.06, 0.38]}, "conductivity_mass_in_electron_masses": {"300 K": [0.2, 0.21, 0.25, 0.49], "600 K": [0.25, 0.25, 0.28, 0.52], "900 K": [0.29, 0.29, 0.31, 0.56]}, "seebeck_mass_in_electron_masses": {"300 K": [0.56, 0.6, 0.66, 0.77], "600 K": [0.63, 0.63, 0.63, 0.7], "900 K": [0.64, 0.64, 0.64, 0.7]}, "highest_power_factor_over_relaxation_time_1e10_W_per_m_K2_s": {"300 K": 9.6, "600 K": 22, "900 K": 33}, "doping_at_that_power_factor_per_cm3": {"300 K": 4e+19, "600 K": 9e+19, "900 K": 2e+20}, "seebeck_coefficient_at_that_power_factor_microvolt_per_K": {"300 K": 136, "600 K": 157, "900 K": 154}, "gap_of_these_bands_eV": 0.29}, "ground_state": {"method": "r²SCAN+rVV10", "program": "dft", "energy_above_hull_meV_per_atom": 41, "magnetic_order": "none"}, "notes_on_the_results": {"notes": ["The bands are r²SCAN's, corrected by a fit to HSE06's own levels at 60 k-points. Near the edges the fit misses a point that is left out of it by about 11 meV, on average.", "The bands have a gap of 0.29 eV, against a gap of 0.20 eV in r²SCAN with spin–orbit coupling. HSE06 was made self-consistent on a thin k-mesh, which can widen a narrow gap by about 0.05 eV.", "Within 0.3 eV of their top, the valence bands have maxima at a point near k = (1.01, 0.03, −0.48) (2 valleys, in one spin–orbit branch) and at a point near k = (0, 0.1, 0.48) (2 valleys, in one spin–orbit branch, 0.03 eV lower). Here k is in the reciprocal axes of the conventional cell. Valleys with a barrier of under 15 meV between them count as one. Where the coupling parts the spins, a valley that is named for a point may lie beside it.", "The undoped crystal's own electrons and holes change the coefficient by 10 μV/K or more up to 10¹⁹ per cm³ at 600 K and up to 10¹⁹ at 900 K, and the second set's often at heavier doping and lower temperature too. Those values hang on the gap, and on giving electrons and holes the same relaxation time.", "The undoped values hang on the gap, and the coefficient above all on the assumption that electrons and holes have the same relaxation time. At 300 and 600 K the two sets disagree even in its sign, so the bands alone don't settle it. At 300 K they hold only for a perfect crystal, since a real one's defects can outnumber so few carriers.", "The remaining notes are on the crystal's structure and ground state.", "The crystal lies 41 meV per atom above another structure of this formula, one from the Materials Project in space group Cmcm.", "In r²SCAN+rVV10, a gap as narrow as this crystal's is often half the real one, or less."]}, "run_times": {"this_property": ["r²SCAN single point, 2 runs (6 atoms): 7 s (48 k-points) and 15 s (225 k-points) on 4 vCPUs (AMD EPYC).", "r²SCAN single point with band energies (6 atoms, 135 k-points, bands at 184 k-points): 12 s on 16 vCPUs (AMD EPYC).", "r²SCAN single point with band energies, 4 runs (6 atoms, 135 k-points): from 11 s (bands at 20 k-points) to 16 s (bands at 16 k-points) on 4 vCPUs (AMD EPYC), summing to 53 s.", "r²SCAN+SOC single point with band energies, 8 runs (6 atoms, 108 k-points): from 15 s (bands at 11 k-points) to 39 s (bands at 131 k-points) on 16 vCPUs (AMD EPYC), summing to 3.7 min.", "Gaussian-process model of a hybrid's correction to the bands, 4 runs: 2 to 3 s each on 4 vCPUs (AMD EPYC), summing to 10 s.", "HSE06+SOC single point with band energies, 3 runs (6 atoms, 24 k-points, light settings): from 93 s (bands at 15 k-points) to 2.8 min (bands at 19 k-points) on 16 vCPUs (AMD EPYC), summing to 6.0 min.", "BoltzTraP2, band interpolation and Boltzmann transport (6 atoms, 12 bands, 594 irreducible k-points): 6 s on 4 vCPUs (AMD EPYC).", "BoltzTraP2, band interpolation and search for valleys (6 atoms, 12 bands, 594 irreducible k-points): 4 s on 4 vCPUs (AMD EPYC).", "Together these used 2.7 vCPU-hours."]}}